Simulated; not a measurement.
{"formula": "Ho5Ru19P12", "space_group": "P-62m", "property": "plasma frequency and Fermi velocity", "method": {"name": "r²SCAN", "program": "Our DFT code and BoltzTraP2 26.3.1", "known_error": "In our tests on 28 metals, its plasma frequencies missed the measured ones by 13% in the median and were mostly too high, most of all in the magnets Fe and FeSn, at 1.7 and 2.6 times the measured."}, "notes": ["BoltzTraP2 interpolated the bands from 120 irreducible k-points. The sums over the Fermi surface are at 300 K, without spin–orbit coupling. The plasma frequency is Drude's, unscreened. All electrons are taken to have one mean free path λ, which isn't calculated. Correlations that make electrons heavier are left out.", "The remaining notes are on the crystal's structure and ground state.", "Ho is calculated as trivalent, with its 4f electrons held in the core, so their moment and levels are left out. Its PAW file is pslibrary's, regenerated with an added f projector that was set by agreement with VASP."], "structure": {"cell": {"a": 12.425, "c": 3.954}, "sites": [["Ho", "2c", "1/3", "2/3", 0], ["Ho", "3g", 0.1835, 0, 0.5], ["Ru", "1a", 0, 0, 0], ["Ru", "3f", 0.5547, 0, 0], ["Ru", "3g", 0.7175, 0, 0.5], ["Ru", "6j", 0.1851, 0.808, 0], ["Ru", "6k", 0.1259, 0.4924, 0.5], ["P", "3f", 0.3729, 0, 0], ["P", "3f", 0.8154, 0, 0], ["P", "6k", 0.1716, 0.6942, 0.5]], "relaxed_in": "r²SCAN", "starting_structure": "a calculated one from the Materials Project"}, "values": {"plasma_frequency_eV": 2.05, "rms_fermi_velocity_1e5_m_per_s": 2.42, "resistivity_times_mean_free_path_1e-16_ohm_m2": 30.2, "lowest_plasma_frequency_eV": 1.31, "highest_plasma_frequency_eV": 3.03, "resistivity_times_mean_free_path_along_best_axis_1e-16_ohm_m2": 14.0, "resistivity_times_mean_free_path_along_worst_axis_1e-16_ohm_m2": 70.9}, "ground_state": {"method": "r²SCAN", "program": "our DFT code", "energy_above_hull_meV_per_atom": 0, "magnetic_order_without_4f_moments": "none"}, "notes_on_the_results": {"notes": ["The plasma frequency is 1.31 eV in the ab plane and 3.03 along c, with a root mean square of 2.05. On their own k-mesh, these sums have 0.40 states per eV and atom at the Fermi level.", "The resistivity times λ is 70.9 × 10⁻¹⁶ Ω m² in the ab plane and 14.0 along c, with a harmonic mean of 30.2."]}, "run_times": {"this_property": ["Our DFT code, r²SCAN single point with band energies, 5 runs (36 atoms, 160 k-points): from 39 s (bands at 28 k-points) to 5.0 min (bands at 320 k-points) on 16 vCPUs (AMD EPYC), summing to 12 min.", "BoltzTraP2, band interpolation and Boltzmann transport, 3 runs (36 atoms): from 3 s (16 bands, 28 irreducible k-points) to 5 s (17 bands, 120 irreducible k-points) on 4 vCPUs (AMD EPYC), summing to 11 s.", "Together these used 3.2 vCPU-hours."]}}